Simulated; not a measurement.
{"formula": "Cs2Se3S2", "space_group": "C2/m", "property": "band gap", "method": {"name": "HSE06, without phonons or spin–orbit coupling", "program": "dft", "known_error": "In our tests HSE06 closed several narrow gaps, of up to 0.3 eV, and an optical one of 0.75 eV. A zero can also be false where the real crystal has a lower symmetry."}, "notes": ["The calculation keeps the crystal's symmetry, so it could miss a gap that needs orbitals or charges to order, or atoms to pair."], "caution": "The crystal's structure or ground state is in some doubt; see the notes after the results.", "values": {"band_gap_eV": 0.0}, "structure": {"cell": {"a": 17.818, "b": 5.239, "c": 5.296, "beta": 101.37}, "sites": [["Cs", "4i", 0.3843, 0, 0.6668], ["Se", "2a", 0, 0, 0], ["Se", "4i", 0.231, 0, 0.0318], ["S", "4i", 0.1155, 0, 0.7958]], "relaxed_in": "r²SCAN+rVV10", "starting_structure": "a calculated one from the Alexandria database"}, "ground_state": {"method": "r²SCAN+rVV10", "program": "dft", "energy_above_hull_meV_per_atom": 79, "band_gap_eV": 0.0, "magnetic_order": "none"}, "notes_on_the_results": {"notes": ["The bands touch, cross or nearly do, so any gap is under 0.05 eV.", "The band edges aren't followed once the gap has closed, so how far the bands overlap or have crossed is unknown.", "The remaining notes are on the crystal's structure and ground state.", "The ground state's bands, in r²SCAN+rVV10, touch or overlap only slightly, and that functional can close a real gap."]}, "run_times": {"this_property": ["HSE06 single point with band energies (7 atoms, 64 k-points, bands at 7 k-points): 23 s on 16 vCPUs (Intel Xeon)."]}}